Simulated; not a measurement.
{"formula": "YWN3", "space_group": "P2_1/m", "property": "surface energy and band edges", "of": {"face": "(1 0 0)", "termination": "N, with Y at 0.70 Å beneath it as cut"}, "method": {"name": "r²SCAN on a slab, with HSE06 for the band edges that are marked so", "program": "dft", "known_error": "In our tests on ten faces, ionisation energies were on average 0.4 eV off in HSE06 and 0.8 in r²SCAN, and up to 1.1 and 1.7 too low (MgO), and seven faces' affinities 0.3 and 0.4 eV off on average, and up to 0.9 and 1.2; the surface energy is untested."}, "notes": ["The cut breaks 13.9 Y–N (2.35 Å) bonds per nm², for the two new faces together.", "The slab is bare and stoichiometric. A learned potential (PET-OMat) chose its cut and starting positions, from which r²SCAN relaxed it, with its middle held. A reconstruction may have been missed.", "The values leave out spin–orbit coupling.", "The remaining notes are on the crystal's structure and ground state.", "The gap in r²SCAN is typically 20 to 30% too narrow, by our tests."], "caution": "Some of these results are doubtful; see the notes after them.", "values": {"surface_energy_J_per_m2": 1.39, "ionisation_energy_eV": 5.1, "electron_affinity_eV": 3.35, "ionisation_energy_hse06_eV": 5.51, "electron_affinity_hse06_eV": 3.11, "gap_at_face_eV": 1.75, "tensile_surface_stress_averaged_over_directions_N_per_m": -0.3, "outer_atoms_move_out_from_slab_middle_A": {"N": -0.1}}, "structure": {"cell": {"a": 5.714, "b": 3.633, "c": 7.924, "beta": 108.28}, "sites": [["Y", "2e", 0.2015, 0.25, 0.3998], ["W", "2e", 0.3847, 0.25, 0.8197], ["N", "2e", 0.0728, 0.25, 0.6539], ["N", "2e", 0.5612, 0.25, 0.6637], ["N", "2e", 0.6324, 0.25, 0.0904]], "relaxed_in": "r²SCAN", "starting_structure": "a calculated one from the Materials Project", "slab": {"atoms": 40, "thickness_A": 21.7, "surface_cell": {"a": 3.63, "b": 7.92, "gamma": 90.0}}}, "ground_state": {"method": "r²SCAN", "program": "dft", "energy_above_hull_meV_per_atom": 36, "magnetic_order": "none"}, "notes_on_the_results": {"notes": ["The surface stress isn't converged with thickness: a thinner slab gives -0.8 N/m.", "The remaining notes are on the crystal's structure and ground state.", "The crystal lies 36 meV per atom above another structure of this formula, one from our own calculations in space group Pnma."]}, "run_times": {"this_property": ["The learned potential PET-OMat, first guess at the structure, which DFT may not use (10 atoms): 9 s on 4 vCPUs (AMD EPYC).", "The learned potential PET-OMat, screening and relaxations of candidate slabs, 3 runs (at most 128 atoms): from 50 s (1 face) to 5.4 min (13 faces) on 16 vCPUs, summing to 7.6 min.", "r²SCAN relaxation in a fixed cell, 6 runs (cell with vacuum): from 6 s (20 atoms, 15 k-points, 7 steps) to 42 s (40 atoms, 10 k-points, 7 steps) on 16 vCPUs, summing to 2.4 min.", "r²SCAN single point, 9 runs: from 6 s (10 atoms, 90 k-points) to 24 s (30 atoms, 18 k-points, cell with vacuum) on 4 vCPUs (AMD EPYC), summing to 2.1 min.", "r²SCAN single point, 3 runs (cell with vacuum): from 9 s (30 atoms, 24 k-points) to 35 s (40 atoms, 18 k-points) on 16 vCPUs, summing to 54 s.", "r²SCAN single point with band energies, 3 runs (cell with vacuum): from 16 s (30 atoms, 24 k-points, bands at 33 k-points) to 31 s (40 atoms, 18 k-points, bands at 26 k-points) on 16 vCPUs, summing to 66 s.", "r²SCAN single point with band energies, 2 runs (10 atoms, bands at 1 k-point): 4 s (50 k-points) and 6 s (60 k-points) on 4 vCPUs (AMD EPYC).", "HSE06 single point with band energies (10 atoms, 60 k-points, bands at 1 k-point): 9 s on 16 vCPUs (AMD EPYC).", "HSE06 single point, 3 runs (cell with vacuum): from 16 s (20 atoms, 12 k-points) to 42 s (30 atoms, 8 k-points) on 16 vCPUs, summing to 90 s.", "Together these used 3.8 vCPU-hours.", "These runs were for 3 cuts of its faces together."]}}